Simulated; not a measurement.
{"formula": "RbTlV2Cl8", "space_group": "R-3", "property": "effective masses", "method": {"name": "r²SCAN+U+rVV10 without spin–orbit coupling or phonons, as the bare bands' conductivity masses, averaged over each edge's carriers at 300 K", "program": "The DFT code and BoltzTraP2 26.3.1"}, "notes": ["A carrier's mass is the harmonic mean over directions.", "The distance to the next band is the least at one k-point, among the states within 0.1 eV of the edge.", "A density-of-states mass is that of one band with both spins which would hold as many carriers.", "The moments are held in their order, which a real crystal may have lost at 300 K. Another order, even of nearly the same energy, can halve or double a heavy mass.", "These masses can depend strongly on the U, and with the same U two codes differed by a quarter in one of our tests. Real carriers in such a crystal may hop as small polarons, which are left out.", "Coordinates of k are in the reciprocal axes of the conventional cell.", "The remaining notes are on the crystal's structure and ground state.", "In our tests on five chlorides and bromides, the gap in r²SCAN with a U was up to 1.5 eV too narrow.", "r²SCAN+U+rVV10 can choose the wrong magnetic order, or give one to a crystal that really has none."], "caution": "Some of these results are doubtful; see the notes after them.", "values": {"electron_mass_mₑ": 15, "electron_masses_by_direction_mₑ": {"in the ab plane": 14, "along c": 16}, "electron_density_of_states_mass_mₑ": 11, "effective_density_of_conduction_states_at_300_K_per_cm3": 9.1e+20, "conduction_bottom_at": "zone-boundary point k = (0, 0.5, 1)", "distance_to_the_next_conduction_band_of_its_spin_eV": 0.0, "distance_to_the_conduction_bottom_of_the_other_spin_eV": 0.86, "hole_mass_mₑ": 5.4, "hole_masses_by_direction_mₑ": {"in the ab plane": 4.1, "along c": 14}, "hole_density_of_states_mass_mₑ": 6.7, "effective_density_of_valence_states_at_300_K_per_cm3": 4.4e+20, "valence_top_at": "near k = (0.67, −0.37, 0.23)", "distance_to_the_next_valence_band_of_its_spin_eV": 0.01, "distance_to_the_valence_top_of_the_other_spin_eV": 1.31}, "structure": {"cell": {"a": 6.782, "c": 26.774}, "sites": [["Rb", "3a", 0, 0, 0], ["Tl", "3b", 0, 0, 0.5], ["V", "6c", 0, 0, 0.2582], ["Cl", "6c", 0, 0, 0.3415], ["Cl", "18f", -0.0075, 0.398, 0.4359]], "relaxed_in": "r²SCAN+U+rVV10 (U = 1 eV on V)", "starting_structure": "a calculated one from the Alexandria database"}, "ground_state": {"method": "r²SCAN+U+rVV10", "program": "dft", "energy_above_hull_meV_per_atom": 100, "magnetic_order": "ferromagnetic", "kind_of_order_is_decided_in_this_method": false}, "notes_on_the_results": {"notes": ["A check of the slopes at some points suggests that the interpolation makes the electrons about 10% too heavy.", "The remaining notes are on the crystal's structure and ground state.", "The magnetic order is undecided, since the lowest states are too close to rank with confidence.", "The gap depends on the order: in r²SCAN+U+rVV10 and on the same k-points, another state, with opposed spins and no net moment, has a gap that is 0.14 eV wider."], "on_the_method": {"known_error": "We have no test on magnets or on bands as narrow as its electrons' and holes', whose masses depend strongly on the functional and the U, and whose real carriers often hop as small polarons."}}, "run_times": {"this_property": ["r²SCAN+U+rVV10 single point with band energies, 6 runs (12 atoms, 128 k-points, spin-polarised): from 9 s (bands at 1 k-point) to 45 s (bands at 320 k-points) on 16 vCPUs (Intel Xeon), summing to 2.6 min.", "BoltzTraP2, band interpolation and Boltzmann transport (12 atoms, 10 bands, 366 irreducible k-points): 8 s on 4 vCPUs (Intel Xeon).", "Together these used 42 vCPU-minutes."]}}